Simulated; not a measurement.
{"formula": "NaCdPO4", "space_group": "Pnma", "property": "electric field gradients and quadrupole couplings", "method": {"name": "r²SCAN", "program": "dft", "known_error": "In our tests on 74 crystals, 83 quadrupole couplings of various elements lay typically 10% from the measured ones, and within 25% four times in five, though small ones can be far off."}, "notes": ["The gradients are for atoms at rest. Vzz is the tensor's principal value of largest size. A coupling is the size of eQVzz/h, for the isotope's tabulated quadrupole moment Q (Stone, IAEA, INDC(NDS)-0833, 2021). A site's number counts its element's sites in the structure's order.", "The remaining notes are on the crystal's structure and ground state.", "The gap in r²SCAN is typically 20 to 30% too narrow, by our tests."], "caution": "Some of these results are doubtful; see the notes after them.", "values": {"sites": {"Na": {"Vzz_1e21_V_per_m2": 1.25, "asymmetry": 0.84, "Vzz_axis": "at 72° to its shortest bond (to O)", "isotope": "23Na", "quadrupole_coupling_size_MHz": 3.15, "highest_NQR_line_MHz": 1.75}, "Cd": {"Vzz_1e21_V_per_m2": 8.46, "asymmetry": 0.06}, "P": {"Vzz_1e21_V_per_m2": -1.14, "asymmetry": 0.58}, "O1": {"Vzz_1e21_V_per_m2": 9.36, "asymmetry": 0.32, "isotope": "17O", "quadrupole_coupling_size_MHz": 5.79, "highest_NQR_line_MHz": 1.7}, "O2": {"Vzz_1e21_V_per_m2": 8.66, "asymmetry": 0.37, "isotope": "17O", "quadrupole_coupling_size_MHz": 5.36, "highest_NQR_line_MHz": 1.57}, "O3": {"Vzz_1e21_V_per_m2": 8.58, "asymmetry": 0.49, "isotope": "17O", "quadrupole_coupling_size_MHz": 5.31, "highest_NQR_line_MHz": 1.53}}}, "structure": {"cell": {"a": 10.859, "b": 6.512, "c": 5.042}, "sites": [["Na", "4a", 0, 0, 0], ["Cd", "4c", 0.2149, 0.25, 0.4824], ["P", "4c", 0.3975, 0.25, 0.9302], ["O", "4c", 0.0306, 0.25, 0.677], ["O", "4c", 0.3946, 0.25, 0.2339], ["O", "8d", 0.1698, 0.5615, 0.3064]], "relaxed_in": "r²SCAN", "starting_structure": "a measured one from the Crystallography Open Database"}, "ground_state": {"method": "r²SCAN", "program": "dft", "energy_above_hull_meV_per_atom": 0, "magnetic_order": "none"}, "notes_on_the_results": {"notes": ["Where the asymmetry is near 1, Vzz's sign and axis say little.", "The remaining notes are on the crystal's structure and ground state.", "The crystal's relaxation began in space group Pna2_1 with 28 atoms in the primitive cell, and ended within 0.03 Å of the higher symmetry of space group Pnma."]}, "run_times": {"this_property": ["r²SCAN single point with electric field gradients (28 atoms, 108 k-points): 13 s on 16 vCPUs (AMD EPYC)."]}}